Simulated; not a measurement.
{"material": "ZrO2 with Ga on 6.25% of the cation sites and compensating vacancies on 1.56% of the O sites, as a (001) film at +3% biaxial strain", "wanted": "its permittivity, stiffness and piezoelectric constants", "series": ["Fluorite oxides with 2 Ga on cation sites and 1 anion vacancy, in a cell of 32 formula units, as a (001) film at +3% strain: the host changes", "ZrO2 with 2 X on cation sites and 1 anion vacancy, in a cell of 32 formula units, as a (001) film at +3% strain: the element X changes", "ZrO2 with 2 Ga on cation sites and 1 anion vacancy, in a cell of 32 formula units, as a (001) film: the strain changes"], "method": "Plane-wave PAW DFT in our DFT code, at 0 K, in a neutral periodic cell of 32 formula units, Zr30Ga2O63, with a smooth cutoff centred at 570 eV (510 in HSE06). Structures were searched with the learned potential PET-MAD, and relaxed on the forces of r²SCAN+rVV10. The cations are in one fixed quasi-random arrangement. Vacancies and guest anions are on the lowest sites that a search of each stress-free phase found. The search for the tetragonal phase leans against forms in which Hf and Zr lose their eighth bond, so such a form can lie lower. The film is a bulk cell with no surfaces, whose plane is held at this strain from the same composition's stress-free polar phase (positive is tensile). It can stretch and shear out of that plane. The other phases are clamped to that plane, each in the lowest of the orientations that fit it best. One that wasn't found may last in an orientation that fits less well. Values in r²SCAN, PBEsol and LDA are each relaxed again in that functional, on its own lattice. Gaps are between the last filled and the first empty level on four k-points that include Γ, after a search for lower electronic states, and HSE06's are on the r²SCAN+rVV10 structures. Optical permittivities and Born charges are by perturbation theory, on k-points that our DFT code refines. The ions' harmonic response, the stiffness and the Berry phases are by finite differences on the k-point (¼, ¼, ¼).", "definitions": "Permittivities are relative and at fixed strain, stiffnesses are at fixed field, and piezoelectric constants are the proper ones. All are those of one domain, with no part from moving walls, hopping defects or a change of phase. Axes 1, 2 and 3 are x, y and z, which lie along or near each cell's a, b and c. In the polar phase a is the long axis, and c points along the polarisation as counted from the fluorite structure. The tetragonal phase has a cell like the fluorite's, and its fourfold axis is that of its largest shift, which is usually a. d33f is along the normal of the film, with the plane across it clamped. A mean is a third of the trace. Stiffnesses are the slopes of the stress in the strained state, and C13 is that of σ3. The effective polar frequency is that at which one vibration with all the Born charges' strength would give the ions' part of the permittivity. The shifts are means along axis 3, for a field or a strain along it, and linearity is tested only there. Coordinations are Hoppe's effective ones.", "known_errors": ["Mean errors of r²SCAN+rVV10 against measurements at room temperature, with marks that were set beforehand: monoclinic and polar fluorites' static permittivity, 17% on 4 values (mark 25%); bulk yttria-stabilised zirconia's static permittivity, 21% on 4 values (mark 20%) and 44% on 1 change with doping, which misses; doped tetragonal and cubic films' static permittivity, 41% on 6 values (mark 25%), which misses; yttria-stabilised zirconia's optical permittivity, 9% on 1 value (mark 10%).", "For HfO2 and its alloys alone, the sizes were off by these amounts: static permittivity −31 to +145% (8 values).", "For ZrO2 and its alloys alone, the sizes were off by these amounts: static permittivity −11 to +27% (6 values); optical permittivity +9% (1 value).", "Laboratories differ by up to about half on these permittivities. Stiffnesses, piezoelectric constants, strained films and uncompensated vacancies weren't checked against measurements.", "Against denser k-meshes, in one or two doped cells, the semilocal permittivities, stiffnesses and e33 moved by 0.2% at most, and the shears' e by under 2%, but the one k-point splits tetragonal HfO2's two equal principal values by up to 6%.", "In 16 polar cells VASP, along our DFT code's patterns of shifts, differed on average by 2.9% in the ions' part of ε33, 3.7% in e33 and 0.6% in C33.", "In 3 doped hafnias, the standard deviation between two or three quasi-random arrangements was 0 to 2% in the monoclinic phase's mean static permittivity, 1 to 5% in the polar one's, 18 to 39% in the tetragonal one's and 7 to 43% in e33.", "In 5 doped zirconias, the standard deviation between two or three quasi-random arrangements was 0 to 1% in the monoclinic phase's mean static permittivity, 1 to 10% in the polar one's, 2 to 7% in the tetragonal one's and 3 to 32% in e33."], "doubts": ["Some of these results are doubtful; see the notes after them."], "phases": {"polar orthorhombic (Pca2₁)": {"mean_static_permittivity": {"r²SCAN+rVV10": 31.2, "PBEsol": 32.5, "LDA": 29.8}, "static_permittivity_normal_to_the_film": {"r²SCAN+rVV10": 35.8, "PBEsol": 35.9, "LDA": 33.4}, "static_permittivity_11_22_33": {"r²SCAN+rVV10": [21.7, 36.2, 35.8], "PBEsol": [23.4, 38.3, 35.9], "LDA": [22.5, 33.5, 33.4]}, "mean_optical_permittivity": {"r²SCAN+rVV10": 4.95, "PBEsol": 5.41, "LDA": 5.41}, "e33_C_per_m2": {"r²SCAN+rVV10": -2.15, "PBEsol": -2.15, "LDA": -2.19}, "e31_C_per_m2": {"r²SCAN+rVV10": -2.96, "PBEsol": -3.04, "LDA": -2.28}, "e32_C_per_m2": {"r²SCAN+rVV10": -2.08, "PBEsol": -2.14, "LDA": -1.91}, "e15_C_per_m2": {"r²SCAN+rVV10": -0.56, "PBEsol": -0.62, "LDA": -0.48}, "e24_C_per_m2": {"r²SCAN+rVV10": 0.67, "PBEsol": 0.68, "LDA": 0.79}, "d33f_pm_per_V": {"r²SCAN+rVV10": -6.59, "PBEsol": -6.84, "LDA": -6.74}, "C11_C22_C33_GPa": {"r²SCAN+rVV10": [168, 326, 333], "PBEsol": [164, 309, 319], "LDA": [226, 336, 334]}, "C23_C13_C12_GPa": {"r²SCAN+rVV10": [108, 60, 34], "PBEsol": [104, 61, 33], "LDA": [115, 85, 60]}, "C44_C55_C66_GPa": {"r²SCAN+rVV10": [67, 20, 61], "PBEsol": [64, 18, 60], "LDA": [69, 39, 73]}, "gap_eV": {"r²SCAN+rVV10": 3.88, "PBEsol": 3.48, "LDA": 3.44, "HSE06": 5.0}, "lattice_constants_A": {"r²SCAN+rVV10": [5.419, 5.202, 4.995], "PBEsol": [5.405, 5.192, 4.982], "LDA": [5.353, 5.157, 4.936]}, "no_value": {"r²SCAN": "It relaxed to a structure nearer to the monoclinic phase. It ended 0.14 Å rms from the pure monoclinic phase, with 0 atoms over 0.7 Å from its sites, and 18% of the way to the Pbcn phase."}, "what_explains_them_in_r²SCAN+rVV10": {"angles_deg": [90.3, 89.9, 90.0], "volume_per_cation_site_A3": 35.21, "density_g_per_cm3": 5.725, "by_element": {"Ga": {"coordination": 4.4, "bond_A": 1.933, "bader_charge_e": 1.99, "mean_born_charge_e": 3.43, "shift_against_O_pm_per_MV_per_cm": 1.31, "shift_against_O_pm_per_percent_of_strain": -1.44}, "Zr": {"coordination": 6.2, "bond_A": 2.144, "bader_charge_e": 2.69, "mean_born_charge_e": 5.33, "shift_against_O_pm_per_MV_per_cm": 1.48, "shift_against_O_pm_per_percent_of_strain": -1.47}, "O": {"coordination": 3.1, "bond_A": 2.131, "bader_charge_e": -1.34, "mean_born_charge_e": -2.65}}, "mean_stress_in_the_plane_GPa": 9.9, "anions'_mean_polar_shift_A": 0.198, "vacancies'_and_guest_anions'_sites": [{"what": "anion vacancy", "bonded_sites": ["Ga", "Zr", "Zr"], "nearest_dopant_A": 2.2}], "effective_polar_frequency_per_cm": 258, "ions'_part_of_the_permittivity_33": {"linear": 30.8, "between fields of ±1 MV/cm": 31.7}, "with_the_ions_clamped": {"e33_C_per_m2": 0.49, "C33_GPa": 394}, "ions'_part_of_e33_C_per_m2": {"linear": -2.63, "between strains of ±0.5%": -2.63}}}, "tetragonal (P4₂/nmc)": {"not_found": "It distorted past our own limits for counting it as that phase. It ended 0.50 Å rms from the pure tetragonal phase, with 2 atoms over 0.7 Å from its sites, and 18% of the way to the antipolar phase."}, "monoclinic (P2₁/c)": {"orientation": "It has its long axis (when stress-free) in the film's plane and its twofold axis in the film's plane.", "mean_static_permittivity": {"r²SCAN+rVV10": 19.7, "r²SCAN": 20.1, "PBEsol": 20.6, "LDA": 19.5}, "static_permittivity_normal_to_the_film": {"r²SCAN+rVV10": 21.6, "r²SCAN": 21.9, "PBEsol": 22.5, "LDA": 21.4}, "static_permittivity's_principal_values": {"r²SCAN+rVV10": [16.8, 20.4, 22.0], "r²SCAN": [17.1, 20.7, 22.3], "PBEsol": [17.7, 21.2, 22.8], "LDA": [16.8, 20.2, 21.6]}, "mean_optical_permittivity": {"r²SCAN+rVV10": 4.79, "r²SCAN": 4.76, "PBEsol": 5.2, "LDA": 5.2}, "gap_eV": {"r²SCAN+rVV10": 4.16, "r²SCAN": 4.21, "PBEsol": 3.6, "LDA": 3.56, "HSE06": 5.25}, "lattice_constants_A": {"r²SCAN+rVV10": [5.419, 5.202, 5.105], "r²SCAN": [5.439, 5.214, 5.12], "PBEsol": [5.405, 5.192, 5.099], "LDA": [5.353, 5.157, 5.058]}, "what_explains_them_in_r²SCAN+rVV10": {"angles_deg": [90.3, 99.4, 90.0], "volume_per_cation_site_A3": 35.5, "density_g_per_cm3": 5.677, "by_element": {"Ga": {"coordination": 4.8, "bond_A": 1.972, "bader_charge_e": 1.99, "mean_born_charge_e": 3.47, "shift_against_O_pm_per_MV_per_cm": 0.64}, "Zr": {"coordination": 6.5, "bond_A": 2.138, "bader_charge_e": 2.68, "mean_born_charge_e": 5.24, "shift_against_O_pm_per_MV_per_cm": 0.68}, "O": {"coordination": 3.3, "bond_A": 2.131, "bader_charge_e": -1.34, "mean_born_charge_e": -2.61}}, "mean_stress_in_the_plane_GPa": 3.9, "vacancies'_and_guest_anions'_sites": [{"what": "anion vacancy", "bonded_sites": ["Ga", "Zr", "Zr"], "nearest_dopant_A": 2.1}], "effective_polar_frequency_per_cm": 339, "ions'_part_of_the_permittivity_33": {"linear": 16.7, "between fields of ±1 MV/cm": 16.7}}}}, "changes": {"from": "ZrO2 with Ga on 6.25% of the cation sites and compensating vacancies on 1.56% of the O sites, as a (001) film at 0% biaxial strain", "the polar phase's static permittivity normal to the film": {"r²SCAN+rVV10": 0.3, "PBEsol": 0.0, "LDA": -2.5, "methods_agree_on_the_sign": "too close to tell"}, "the polar phase's e33, in C/m²": {"r²SCAN+rVV10": -0.87, "PBEsol": -0.95, "LDA": -0.87, "methods_agree_on_the_sign": "yes"}, "the polar phase's d33 with its plane clamped, in pm/V": {"r²SCAN+rVV10": -3.2, "PBEsol": -3.52, "LDA": -3.24, "methods_agree_on_the_sign": "yes"}}, "r²SCAN+rVV10_structure_of_the_polar_phase": {"cell_A": [[10.838, 0.0, 0.0], [0.0, 10.404, 0.0], [0.018, -0.048, 9.991]], "fractional_positions": {"Ga": "0.0007 0.0027 0.9939; 0.7666 0.5058 0.7337", "Zr": "0.9882 0.9949 0.5001; 0.0113 0.7627 0.7577; 0.0167 0.7635 0.2429; 0.9754 0.4967 0.9938; 0.9889 0.4968 0.4988; 0.0069 0.2514 0.7499; 0.0160 0.2549 0.2501; 0.7643 0.9915 0.7544; 0.7625 0.9837 0.2596; 0.7327 0.7426 0.9828; 0.7361 0.7539 0.5043; 0.7658 0.4940 0.2540; 0.7249 0.2771 0.9825; 0.7432 0.2621 0.5081; 0.4931 0.9940 0.0017; 0.4875 0.9919 0.5031; 0.5087 0.7512 0.7492; 0.5186 0.7517 0.2496; 0.4762 0.4906 0.0051; 0.4875 0.4934 0.5028; 0.5086 0.2500 0.7441; 0.5230 0.2539 0.2542; 0.2633 0.9933 0.7563; 0.2707 0.9938 0.2509; 0.2388 0.7514 0.0009; 0.2333 0.7568 0.5019; 0.2587 0.4965 0.7497; 0.2628 0.4889 0.2567; 0.2314 0.2524 0.0029; 0.2377 0.2557 0.5041", "O": "0.8520 0.8562 0.8719; 0.8933 0.8646 0.6244; 0.8577 0.8555 0.3733; 0.9123 0.9107 0.1273; 0.9247 0.6073 0.8325; 0.8200 0.5939 0.5768; 0.9326 0.5971 0.3256; 0.8188 0.5987 0.0844; 0.8329 0.3874 0.8625; 0.9003 0.3569 0.6173; 0.8610 0.3625 0.3710; 0.8856 0.3462 0.1128; 0.9146 0.1094 0.8667; 0.8289 0.1030 0.5947; 0.9268 0.0986 0.3317; 0.6034 0.8798 0.8749; 0.6431 0.8911 0.6255; 0.6122 0.8897 0.3738; 0.6596 0.8800 0.1223; 0.6732 0.6409 0.8184; 0.5670 0.6597 0.5720; 0.6806 0.6521 0.3305; 0.5665 0.6524 0.0747; 0.5816 0.3674 0.8884; 0.6483 0.3939 0.6374; 0.6119 0.3857 0.3822; 0.6388 0.3944 0.1281; 0.6730 0.1471 0.8318; 0.5760 0.1558 0.5760; 0.6885 0.1525 0.3330; 0.5963 0.1425 0.0895; 0.3556 0.8613 0.8794; 0.3920 0.8634 0.6288; 0.3598 0.8614 0.3790; 0.4086 0.8662 0.1290; 0.4229 0.5968 0.8322; 0.3213 0.5978 0.5791; 0.4322 0.5920 0.3268; 0.3160 0.5918 0.0839; 0.3390 0.3682 0.8809; 0.3931 0.3651 0.6301; 0.3603 0.3609 0.3818; 0.3929 0.3540 0.1306; 0.4281 0.0960 0.8344; 0.3276 0.1002 0.5858; 0.4354 0.0961 0.3313; 0.3273 0.0960 0.0799; 0.1045 0.8967 0.8880; 0.1435 0.8888 0.6321; 0.1069 0.8876 0.3806; 0.1647 0.8692 0.1406; 0.1751 0.6568 0.8289; 0.0698 0.6547 0.5834; 0.1780 0.6511 0.3318; 0.0643 0.6557 0.0741; 0.0895 0.3828 0.8772; 0.1439 0.3862 0.6283; 0.1107 0.3862 0.3781; 0.1408 0.3843 0.1287; 0.1754 0.1533 0.8298; 0.0746 0.1484 0.5846; 0.1813 0.1518 0.3334; 0.0724 0.1431 0.0855"}}, "notes_on_the_results": {"doubts": ["In r²SCAN+rVV10 and PBEsol the polar cell lies 25 to 27% of the way from the pure phase to the tetragonal phase, so its piezoelectric constants can be far from an undistorted one's.", "The polar phase's softest strain has a modulus of 15 GPa in r²SCAN+rVV10, 13 GPa in PBEsol and 34 GPa in LDA, so the constants d that involve it are uncertain."]}, "run_times": ["one phase's search with PET-MAD, and its r²SCAN+rVV10 relaxations in our DFT code, 3 runs (95 atoms): 657 to 851 s each on 4 vCPUs (AMD EPYC).", "one phase's search with PET-MAD, and its r²SCAN+rVV10 relaxations in our DFT code, 3 runs (95 atoms): 830 to 1,547 s each on 8 vCPUs (AMD EPYC).", "one phase's r²SCAN+rVV10 relaxations in our DFT code as a clamped film, with starts and steps from PET-MAD, 3 runs (95 atoms): 155 to 225 s each on 8 vCPUs (AMD EPYC, Intel Xeon).", "r²SCAN+rVV10 relaxations and responses to fields and strains, for 2 phases, in our DFT code (95 atoms): 3,136 s on 16 vCPUs (Intel Xeon).", "the phases relaxed again in r²SCAN, in our DFT code, with steps from PET-MAD (95 atoms): 319 s on 8 vCPUs (AMD EPYC).", "r²SCAN relaxations and responses to fields and strains, for 1 phase, in our DFT code (95 atoms): 332 s on 16 vCPUs (AMD EPYC).", "the phases relaxed again in PBEsol, in our DFT code, with steps from PET-MAD (95 atoms): 110 s on 8 vCPUs (Intel Xeon).", "PBEsol relaxations and responses to fields and strains, for 2 phases, in our DFT code (95 atoms): 2,185 s on 16 vCPUs (Intel Xeon).", "the phases relaxed again in LDA, in our DFT code, with steps from PET-MAD (95 atoms): 205 s on 8 vCPUs (Intel Xeon).", "LDA relaxations and responses to fields and strains, for 2 phases, in our DFT code (95 atoms): 780 s on 16 vCPUs (Intel Xeon).", "HSE06 single points in our DFT code, with a search for lower electronic states (95 atoms): 454 s on 16 vCPUs (Intel Xeon)."]}